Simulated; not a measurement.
{"formula": "BaGa2GeO6", "space_group": "C2/c", "property": "phonon spectrum", "method": {"name": "harmonic phonons by finite displacements in r²SCAN", "program": "Our DFT code for the forces and phonopy 4.13 for the interpolation, with our own scripts for the force constants and sums", "known_error": "In our tests of r²SCAN, 11 of 136 crystals with a measured structure had an imaginary mode, and in 7 crystals whose lowest mode was at 20i to 73i cm⁻¹, VASP's lay within 9 cm⁻¹ of it."}, "notes": ["The force constants are from frozen waves at 6 distinct wavevectors, on a superlattice that is at least 13 Å across.", "The LO–TO splitting is from Born charges and ε∞ found by perturbation theory in our DFT code with r²SCAN.", "The optical frequencies at Γ are without the shift of the longitudinal modes.", "The zone's boundary is listed only where a wave doubles the cell.", "The dispersion's lines are in the reciprocal axes of the conventional cell, and run from Γ up to the wave that doubles the primitive cell. A point with * is interpolated, which is least sure for the lowest branches, and can make a real mode imaginary. At ζ = 0 the longitudinal modes have their shift for that direction.", "A negative frequency is an imaginary one.", "Wavevectors q are in the reciprocal axes of the conventional cell.", "The remaining notes are on the crystal's structure and ground state.", "The gap in r²SCAN is typically 20 to 30% too narrow, by our tests."], "caution": "Some of these results are doubtful; see the notes after them.", "values": {"has_imaginary_modes": true, "most_imaginary_frequency_cm-1": -29, "most_imaginary_at": "Γ", "highest_frequency_cm-1": 917, "optical_frequencies_at_gamma_cm-1": [-29, 56, 60, 69, 78, 84, 93, 94, 112, 129, 133, 155, 172, 175, 189, 193, 198, 202, 207, 222, 227, 227, 230, 239, 250, 251, 269, 284, 300, 316, 326, 343, 353, 354, 376, 405, 409, 428, 434, 434, 435, 466, 475, 517, 533, 666, 673, 691, 693, 779, 788, 792, 828, 881, 887, 894, 896], "highest_longitudinal_frequency_at_gamma_cm-1": 917, "frequencies_at_zone_boundary_cm-1": {"q = (1, 0, 0)": [-24, 38, 49, 53, 61, 75, 83, 91, 95, 95, 97, 123, 128, 135, 154, 156, 157, 164, 188, 202, 203, 224, 224, 226, 230, 232, 258, 260, 264, 277, 282, 289, 316, 329, 329, 359, 363, 382, 401, 406, 429, 434, 437, 468, 476, 496, 515, 521, 676, 693, 693, 718, 784, 784, 800, 830, 884, 890, 894, 914], "q = (1, 0, 1/2)": [26, 26, 62, 62, 69, 69, 91, 91, 120, 120, 132, 132, 137, 137, 164, 164, 172, 172, 192, 192, 211, 211, 224, 224, 228, 228, 240, 240, 245, 245, 298, 298, 335, 335, 339, 339, 376, 376, 384, 384, 424, 424, 446, 446, 475, 475, 548, 548, 684, 684, 693, 693, 786, 786, 831, 831, 884, 884, 897, 897], "q = (1/2, 1/2, 0)": [35, 38, 55, 55, 64, 66, 68, 75, 79, 87, 105, 109, 136, 139, 154, 159, 171, 177, 196, 200, 206, 209, 215, 221, 227, 243, 252, 254, 254, 277, 285, 297, 315, 329, 340, 360, 363, 387, 405, 406, 429, 434, 436, 454, 464, 496, 518, 529, 682, 685, 692, 694, 784, 789, 813, 835, 882, 886, 898, 911], "q = (1/2, 1/2, 1/2)": [38, 48, 53, 59, 59, 84, 94, 104, 118, 119, 128, 135, 144, 146, 152, 152, 175, 176, 184, 191, 196, 201, 212, 218, 228, 231, 238, 249, 269, 269, 285, 305, 322, 333, 336, 344, 368, 377, 385, 393, 422, 424, 446, 446, 473, 488, 539, 548, 682, 684, 687, 729, 779, 788, 800, 831, 888, 891, 891, 909], "q = (0, 0, 1/2)": [47, 47, 59, 59, 79, 79, 95, 95, 103, 103, 139, 139, 147, 147, 166, 166, 171, 171, 184, 184, 195, 195, 211, 211, 221, 221, 254, 254, 269, 269, 295, 295, 326, 326, 341, 341, 369, 369, 391, 391, 424, 424, 448, 448, 483, 483, 540, 540, 684, 684, 709, 709, 788, 788, 811, 811, 891, 891, 903, 903]}, "dispersion_cm-1": {"(ζ, 0, 0)": {"ζ = 0": [-29, 0, 0, 0, 60, 69, 73, 78, 84, 93, 94, 112, 129, 135, 155, 172, 175, 189, 196, 198, 202, 217, 222, 227, 227, 231, 239, 251, 268, 269, 284, 300, 317, 338, 353, 354, 361, 376, 405, 409, 428, 433, 435, 455, 466, 497, 517, 533, 666, 673, 691, 694, 779, 792, 828, 843, 881, 894, 896, 905], "ζ = 1/2*": [32, 33, 48, 56, 67, 70, 73, 84, 86, 93, 94, 106, 122, 136, 148, 168, 178, 182, 193, 195, 203, 206, 215, 225, 233, 246, 248, 254, 261, 277, 277, 300, 311, 337, 341, 358, 365, 378, 402, 406, 430, 433, 443, 453, 470, 496, 520, 526, 670, 690, 692, 694, 784, 789, 816, 837, 882, 893, 894, 910], "ζ = 1": [-24, 38, 49, 53, 61, 75, 83, 91, 95, 95, 97, 123, 128, 135, 154, 156, 157, 164, 188, 202, 203, 224, 224, 226, 230, 232, 258, 260, 264, 277, 282, 289, 316, 329, 329, 359, 363, 382, 401, 406, 429, 434, 437, 468, 476, 496, 515, 521, 676, 693, 693, 718, 784, 784, 800, 830, 884, 890, 894, 914]}, "(0, ζ, 0)": {"ζ = 0": [-29, 0, 0, 0, 56, 60, 69, 78, 84, 93, 107, 112, 129, 133, 155, 173, 175, 193, 193, 198, 202, 207, 222, 227, 230, 239, 246, 250, 251, 269, 300, 301, 317, 326, 343, 353, 376, 381, 405, 409, 428, 433, 434, 439, 475, 481, 517, 533, 673, 691, 693, 719, 779, 788, 792, 837, 881, 887, 894, 917], "ζ = 1/2*": [-16, 24, 46, 61, 65, 67, 74, 77, 82, 85, 94, 112, 133, 141, 150, 157, 176, 177, 192, 199, 204, 214, 223, 229, 230, 231, 252, 258, 258, 269, 293, 295, 322, 322, 333, 360, 362, 387, 406, 406, 430, 431, 436, 455, 476, 481, 520, 528, 674, 692, 693, 718, 781, 786, 796, 834, 882, 890, 892, 915], "ζ = 1": [-24, 38, 49, 53, 61, 75, 83, 91, 95, 95, 97, 123, 128, 135, 154, 156, 157, 164, 188, 202, 203, 224, 224, 226, 230, 232, 258, 260, 264, 277, 282, 289, 316, 329, 329, 359, 363, 382, 401, 406, 429, 434, 437, 468, 476, 496, 515, 521, 676, 693, 693, 718, 784, 784, 800, 830, 884, 890, 894, 914]}, "(0, 0, ζ)": {"ζ = 0": [-29, 0, 0, 0, 60, 62, 69, 78, 85, 93, 94, 112, 129, 133, 155, 172, 175, 189, 195, 198, 202, 210, 222, 227, 227, 236, 239, 251, 269, 273, 284, 300, 317, 331, 344, 353, 354, 376, 405, 409, 428, 433, 434, 435, 466, 517, 526, 533, 666, 673, 691, 743, 779, 792, 798, 828, 881, 894, 896, 915], "ζ = 1/4*": [36, 39, 39, 58, 65, 68, 81, 96, 99, 107, 109, 112, 135, 141, 149, 167, 174, 179, 182, 200, 202, 203, 214, 222, 223, 235, 239, 261, 267, 280, 285, 298, 319, 332, 339, 350, 354, 382, 393, 401, 423, 429, 440, 447, 469, 503, 535, 536, 672, 684, 691, 733, 782, 792, 800, 824, 884, 894, 897, 911], "ζ = 1/2": [47, 47, 59, 59, 79, 79, 95, 95, 103, 103, 139, 139, 147, 147, 166, 166, 171, 171, 184, 184, 195, 195, 211, 211, 221, 221, 254, 254, 269, 269, 295, 295, 326, 326, 341, 341, 369, 369, 391, 391, 424, 424, 448, 448, 483, 483, 540, 540, 684, 684, 709, 709, 788, 788, 811, 811, 891, 891, 903, 903]}}, "density_of_states": {"bin_width_cm-1": 50, "percent_of_modes": [4, 11, 9, 10, 12, 7, 6, 6, 7, 4, 3, 0, 0, 5, 1, 4, 3, 5, 2], "percent_imaginary": 0.1}, "mean_frequency_cm-1": null, "zero_point_energy_meV_per_atom": null, "vibrational_entropy_J_per_K_mol_atoms": null, "isochoric_heat_capacity_J_per_K_mol_atoms": null}, "structure": {"cell": {"a": 11.437, "b": 9.546, "c": 6.595, "beta": 122.06}, "sites": [["Ba", "4e", 0, 0.1972, 0.25], ["Ga", "8f", 0.2046, 0.4414, 0.1339], ["Ge", "4e", 0, 0.8153, 0.25], ["O", "8f", 0.104, 0.0813, 0.6888], ["O", "8f", 0.1092, 0.2759, 0.0106], ["O", "8f", 0.1722, 0.445, 0.3846]], "relaxed_in": "r²SCAN", "starting_structure": "a calculated one from the Alexandria database"}, "ground_state": {"method": "r²SCAN", "program": "our DFT code", "energy_above_hull_meV_per_atom": 102, "magnetic_order": "none"}, "notes_on_the_results": {"notes": ["There are imaginary modes at 2 of the 6 wavevectors that were calculated. The lowest calculated mode is 29i cm⁻¹ at Γ. It has 63% of its kinetic energy on Ba and 25% on O. So the crystal would distort at 0 K, unless zero-point motion prevents it. Heat can make such a structure stable, which harmonic phonons can't show.", "The sums over the modes don't count as values, since they need every mode to be real. With every imaginary mode, which is 0.1% of all, taken as a real one of the same size, the sums over the zone give a mean frequency of 356 cm⁻¹, a zero-point energy of 66.3 meV per atom, and at 298 K an entropy of 22.8 and a heat capacity of 19.0 J/(K·mol of atoms). The lowest gap in the spectrum runs from 409 to 422 cm⁻¹."]}, "run_times": {"this_property": ["Our DFT code, r²SCAN single point (20 atoms, 4×4×4 k-mesh): 24 s on 4 vCPUs (Intel Xeon).", "Our DFT code, r²SCAN single point, 141 runs: from 8 s (20 atoms, 4×4×4 k-mesh) to 50 s (40 atoms, 32 k-points) on 16 vCPUs, summing to 45 min.", "Our DFT code, r²SCAN DFPT permittivity and Born charges with their ground state (20 atoms, 32 k-points, further k-points of its own for the field's response): 21 s on 16 vCPUs (AMD EPYC).", "phonopy, phonon spectrum and thermal properties from given force constants (20 atoms): 7 s on 4 vCPUs (AMD EPYC).", "phonopy, phonon density of states from given force constants (20 atoms): 4 s on 4 vCPUs (AMD EPYC).", "phonopy, phonon dispersion from given force constants (20 atoms): 2 s on 4 vCPUs (AMD EPYC).", "Together these used 12 vCPU-hours."]}}